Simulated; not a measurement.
{"formula": "Na4FeO4", "space_group": "P-1", "property": "surface energy and band edges", "of": {"face": "(0 0 1)", "termination": "Na, with O at 0.69 Å beneath it as cut"}, "method": {"name": "r²SCAN+U (U = 2.5 eV on Fe) on a slab, with HSE06 for the band edges that are marked so", "program": "dft", "known_error": "Magnets with a gap are untested, and on ten faces of other crystals ionisation energies were on average 0.8 eV too low in r²SCAN and 0.4 eV off in HSE06, and up to 1.7 and 1.1 too low. No slab in those tests had a U."}, "notes": ["The slab was started in the crystal's magnetic order, and no other was tried at the face.", "The moments are sizes, for each element's outermost atoms, however deep those lie. Each is within a sphere whose radius is about 0.4 of its atom's shortest bond, so a change in that bond at the face changes the value by that alone.", "The cut breaks 19.5 Na–O (2.33 to 2.39 Å) bonds per nm², for the two new faces together.", "In the slab's middle, the orbitals that have a U started from the crystal's own filling. Near its faces they went on from a thinner slab's, which had started from that too. The free atoms were slightly shaken. The outer ions' other fillings weren't searched, and one may lie lower.", "The slab is bare and stoichiometric. A learned potential (PET-OMat) chose its cut and starting positions, from which r²SCAN+U relaxed it, with its middle held. A reconstruction may have been missed.", "The remaining notes are on the crystal's structure and ground state.", "In our tests on oxides, the gap in r²SCAN with a U missed measured ones by 0.5 eV on average, and was about as often too wide as too narrow.", "r²SCAN+U can choose the wrong magnetic order, or give one to a crystal that really has none."], "caution": "Some of these results are doubtful; see the notes after them.", "structure": {"cell": {"a": 5.728, "b": 5.734, "c": 8.14, "alpha": 72.28, "beta": 88.15, "gamma": 69.52}, "sites": [["Na", "2i", 0.2093, 0.0967, 0.3652], ["Na", "2i", 0.2295, 0.7504, 0.1655], ["Na", "2i", 0.2614, 0.2977, 0.9814], ["Na", "2i", 0.2774, 0.4519, 0.567], ["Fe", "2i", 0.2796, 0.9085, 0.748], ["O", "2i", 0.0297, 0.1888, 0.615], ["O", "2i", 0.0984, 0.7443, 0.8918], ["O", "2i", 0.4744, 0.0671, 0.7991], ["O", "2i", 0.4946, 0.3364, 0.3278]], "relaxed_in": "r²SCAN+U (U = 2.5 eV on Fe)", "starting_structure": "a measured one from the Crystallography Open Database", "slab": {"atoms": 108, "thickness_A": 23.2, "surface_cell": {"a": 5.73, "b": 10.87, "gamma": 80.9}}}, "values": {"surface_energy_J_per_m2": 0.72, "ionisation_energy_eV": 3.58, "electron_affinity_eV": 2.52, "ionisation_energy_hse06_eV": 4.34, "electron_affinity_hse06_eV": 1.99, "gap_at_face_eV": 1.06, "tensile_surface_stress_averaged_over_directions_N_per_m": -0.8, "outer_atoms_move_out_from_slab_middle_A": {"Na": -0.42}, "moment_within_spheres_of_topmost_atoms_μB": {"Fe": 3.04}, "their_moment_within_spheres_in_the_crystal_μB": {"Fe": 3.06}}, "ground_state": {"method": "r²SCAN+U", "program": "dft", "energy_above_hull_meV_per_atom": 0, "magnetic_order": "antiferromagnetic"}, "notes_on_the_results": {"notes": ["In HSE06 the crystal and the slab may have their open shells in different states, so its band edges are less sure.", "Another cut of this face gives 0.66 J/m²."]}, "run_times": {"this_property": ["The learned potential PET-OMat, first guess at the structure, which DFT may not use (36 atoms): 12 s on 4 vCPUs (AMD EPYC).", "The learned potential PET-OMat, screening and relaxations of candidate slabs, 5 runs: from 5 s (at most 96 atoms) to 11 min (at most 200 atoms, 13 faces) on 16 vCPUs (AMD EPYC), summing to 22 min.", "r²SCAN+U relaxation in a fixed cell, 13 runs (spin-polarised): from 29 s (36 atoms, 32 k-points, 5 steps) to 17 min (216 atoms, 4 k-points, cell with vacuum, 6 steps) on 16 vCPUs, summing to 71 min.", "r²SCAN+U relaxation in a fixed cell (288 atoms, 4 k-points, spin-polarised, cell with vacuum, 8 steps): 28 min on 32 vCPUs (Intel Xeon).", "r²SCAN+U single point, 18 runs (spin-polarised): from 7 s (36 atoms, 32 k-points) to 22 min (180 atoms, 6 k-points, cell with vacuum) on 16 vCPUs, summing to 76 min.", "r²SCAN+U single point (288 atoms, 6 k-points, spin-polarised, cell with vacuum): 16 min on 32 vCPUs (Intel Xeon).", "r²SCAN+U single point with band energies, 4 runs (spin-polarised): from 10 s (36 atoms, 16 k-points, bands at 1 k-point) to 45 min (216 atoms, 9 k-points, bands at 14 k-points, cell with vacuum) on 16 vCPUs, summing to 55 min.", "r²SCAN+U single point with band energies (288 atoms, 6 k-points, bands at 10 k-points, spin-polarised, cell with vacuum): 39 min on 32 vCPUs (Intel Xeon).", "HSE06 single point with band energies (36 atoms, 16 k-points, bands at 1 k-point, spin-polarised): 54 s on 16 vCPUs (Intel Xeon).", "HSE06 single point, out of memory, 2 runs (spin-polarised, cell with vacuum): 26 s (180 atoms, 2 k-points) and 2.0 min (144 atoms, 4 k-points) on 16 vCPUs.", "HSE06 single point, 2 runs (72 atoms, 6 k-points, spin-polarised, cell with vacuum): 85 to 88 min each on 32 vCPUs (Intel Xeon).", "Together these used 198 vCPU-hours.", "These runs were for 5 cuts of its faces together."]}}